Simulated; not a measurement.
{"formula": "Mg4CuAg2", "space_group": "R-3m", "property": "Bader charges", "method": {"name": "r²SCAN, with Bader's analysis of the density", "program": "our DFT code", "known_error": "In our tests on over 100 crystals, our DFT code's and VASP's mean charges of an element differed by 0.01 e in the median, and by about 0.3 e at most, in perchlorates, where our DFT code's match a calculation with all the electrons."}, "notes": ["Sites are numbered by element in the order of the structure's list, and are given only where an element's atoms differ by 0.05 e or more.", "A Bader charge is not an oxidation state: in a salt it's usually smaller, and in an alloy it also counts how the atoms share the space.", "Our own script averages the atoms' charges, and gives any maximum of the density on a bond between two like atoms of a non-metal or metalloid to those atoms.", "Electrons between the atoms, as in an electride, count as an atom's unless the density has a maximum there."], "values": {"mean_charges_e": {"Mg": 1.49, "Cu": -1.33, "Ag": -2.32}, "charges_of_unlike_sites_e": {"Mg1": 1.46, "Mg2": 1.53}, "mean_basin_volumes_Å3": {"Mg": 7.3, "Cu": 24.3, "Ag": 39.6}}, "structure": {"cell": {"a": 4.58, "c": 21.948}, "sites": [["Mg", "6c", 0, 0, 0.1266], ["Mg", "6c", 0, 0, 0.3784], ["Cu", "3a", 0, 0, 0], ["Ag", "6c", 0, 0, 0.2544]], "relaxed_in": "r²SCAN", "starting_structure": "a calculated one from the Alexandria database"}, "ground_state": {"method": "r²SCAN", "program": "our DFT code", "energy_above_hull_meV_per_atom": 73, "magnetic_order": "none"}, "run_times": {"this_property": ["Our DFT code, r²SCAN single point with Bader charges (7 atoms, 864 k-points): 18 s on 4 vCPUs (AMD EPYC)."]}}